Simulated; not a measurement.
{"step": "Mo(NH2)* → Mo* + NH2*", "face": "β-Mo₂N(001)", "about": "Part of a network of reactions for the thermal atomic layer deposition of Mo2N on itself. The slab was cut from the crystal at rev-vdW-DF2's lattice (a = 4.244, c = 7.987 Å), and is 10.3 Å thick, with its lowest 67% of atoms held and Mo and N outermost. In rev-vdW-DF2 it had the lowest surface energy of 12 endings with the film's own formula, of 8 low-index faces that aren't polar, each in its smallest cell. In rev-vdW-DF2's tests of this slab with Cl, CO and an adatom, a finer k-mesh than the energies' moved an energy of adsorption by up to 0.03 eV (1.3%), a wider cell (where the site was the same) by 0.01 eV (0.4%), and more held layers by 0.01 eV (0.6%), where the percentages are of those energies' mean size. In rev-vdW-DF2 3.5% of the bulk crystal's phonon modes are imaginary, down to 125i cm⁻¹, so it may distort, though this slab didn't. By that functional's static energies this ending would take up more N wherever the film is stable, so a lone fragment here binds to a face that would probably be partly covered. Vibrations are taken on a rigid slab, so by the reduced mass the stretch of a bond to one of its N, other than H's, can be a quarter or more too low. The film is taken to be this form of the crystal, though it may grow in another, or be amorphous.", "method": "Plane-wave PAW DFT in our DFT code. rev-vdW-DF2 made the structures and vibrations, from starts that learned potentials proposed, and r²SCAN+rVV10, optB88-vdW and RPBE are single points on those structures. optB88-vdW is close kin to rev-vdW-DF2, so their agreement shows little, and RPBE has no dispersion, so it binds large fragments too weakly. A star marks what is adsorbed. Each fragment is alone in its cell on a clean face, where a film that grows is crowded and rough. Energies are electronic, with no zero-point energy unless they say so. The slab is Mo72N36, with its lowest 72 atoms held, in a cell of 1.08 nm² by 25 Å, with a dipole correction. Its k-mesh is 2×2 shifted for structures and 3×3 shifted for energies, which are extrapolated from a Gaussian smearing of 0.2 eV. Each energy had a search for lower electronic states. rev-vdW-DF2's also tested for a magnet, and the other methods have spin only where it found one. Wavenumbers are with the slab held still, so by the reduced mass the stretch of a bond to one of its atoms is too low, by up to about half where that atom is much the lighter. Reactants and products are each at their lowest found, and apart, from runs that aren't among those timed here. Atoms count as bonded within 1.22 times the sum of their covalent radii plus 0.1 Å, and hollows of different stacking aren't told apart.", "search": "The learned potential PET-MAD began 18 scans and 40 guesses with the bonds half made, and refined the lowest, which it also tried at 24 other places. Another learned potential climbed from 32 copies of the lowest tops. DFT tried 3 of the lowest paths, and a lower one may exist. Moves between sites and conformers are taken to be faster than the step. One calculator jumped between all these structures, which is the likely cause of any warning on its trajectory's energy.", "known_errors": ["Against 15 barriers of small molecules on Ru, Rh, Ir and NiAl, derived from measurements (three are those of functionals that match molecular beams, one of them RPBE), the mean absolute error was 0.41 eV (46% of the mean size) in rev-vdW-DF2, 0.50 (55%) in r²SCAN+rVV10, 0.35 (39%) in optB88-vdW and 0.16 (18%) in RPBE. On average rev-vdW-DF2 put the 7 from the gas 0.56 eV (77%) too low, the 5 splittings on the surface 0.29 eV (31%) too low and the 3 recombinations 0.28 eV (22%) too high. In rev-vdW-DF2, 29 differences between them of over 0.2 eV (0.87 on average) were 58% off, and 86% had the right sign. So rev-vdW-DF2 missed our pass mark (0.2 eV and 25%, with differences under 50% off and 85% right in sign). RPBE met it. Trends between faces are barely tested. No measured case had a halogen, a precursor or a large ligand, or was on Mo or a silicide.", "In all 26 whole reactions that were checked against tabulated enthalpies (of metal halides, carbonyls and RuO₄), all four methods put the way from the gaseous precursor to the film too far uphill, by a mean 1.6 to 1.9 eV a molecule (47% to 57% of the mean size). Their spread doesn't show this error, and how it's shared among the steps is unknown.", "A random 162 steps were searched again on PET-MAD alone, about three times as hard and from another seed. In rev-vdW-DF2 its top was over 0.1 eV lower (about 14% of a typical barrier) in 24, and that much higher in 11. Only 10 of the lower ones were converged saddles that lead to the products, and those were at most 0.5 eV lower.", "As a test of the program alone, VASP made r²SCAN+rVV10 single points on the same structures for 1099 steps of smaller fragments without spin. Its barriers differed from our DFT code's by a mean 0.004 eV (0.6% of their mean size), and by at most 0.03."], "outcome": "The top is a saddle that was converged on DFT's forces, with a negative curvature along its mode. DFT relaxations from its two sides gave the structures before and after it. Those could stop at 0.05 eV/Å, so either may be a shelf and no true minimum.", "top_above_the_reactants_eV": {"rev-vdW-DF2": 0.76, "r²SCAN+rVV10": 0.79, "optB88-vdW": 0.73, "RPBE": 0.79, "range": "0.06 eV, 8% of their mean size (0.06 eV without RPBE)"}, "reaction_energy_eV": {"rev-vdW-DF2": 0.45, "r²SCAN+rVV10": 0.65, "optB88-vdW": 0.42, "RPBE": 0.47, "range": "0.23 eV, 46% of their mean size (0.23 eV without RPBE)", "signs": "agree"}, "rates": {"about": "By transition-state theory, at kT/h over the highest in free energy of the top and the two sides, with no tunnelling, diffusion or count of equivalent paths. Where two fragments meet, a constant is per site, and is to be multiplied by both coverages. The adsorbate's atoms vibrate harmonically on a rigid slab, with imaginary modes and those under 50 cm⁻¹ raised to that, which understates the entropy of what is loosely bound.", "°C": [200, 300, 400], "forward": {"rev-vdW-DF2_zero_point_change_to_the_top_eV": -0.03, "rev-vdW-DF2_prefactor_over_the_top_at_300_°C_per_s": "3.9e+12", "log10_rate_constant_per_s": {"rev-vdW-DF2": [4.7, 6.1, 7.1], "r²SCAN+rVV10": [4.4, 5.8, 6.9], "optB88-vdW": [5.0, 6.4, 7.3], "RPBE": [4.4, 5.9, 6.9], "range": [0.6, 0.6, 0.4], "range_without_RPBE": [0.6, 0.6, 0.4]}}, "backward": {"rev-vdW-DF2_zero_point_change_to_the_top_eV": -0.02, "rev-vdW-DF2_prefactor_over_the_top_at_300_°C_per_s": "1.5e+12", "log10_rate_constant_per_s": {"rev-vdW-DF2": [9.0, 9.6, 10.0], "r²SCAN+rVV10": [10.8, 11.0, 11.2], "optB88-vdW": [9.0, 9.6, 10.0], "RPBE": [8.9, 9.5, 9.9], "range": [1.9, 1.5, 1.3], "range_without_RPBE": [1.8, 1.4, 1.2]}}}, "in_rev-vdW-DF2": {"apart": {"Mo(NH2)*": "Mo to 5 Mo and 1 N; N to 1 Mo", "Mo*": "Mo to 5 Mo", "NH2*": "N to 2 Mo"}, "along_the_path": {"before": {"eV_against_the_top_on_the_structures_mesh": -0.42, "parting_Mo1–N2_Å": 2.11, "bonded": "Mo to 4 Mo and 1 N; N to 1 Mo"}, "top": {"eV_against_the_top_on_the_structures_mesh": 0.0, "parting_Mo1–N2_Å": 2.63, "bonded": "Mo to 3 Mo and 1 N; N to 2 Mo"}, "after": {"eV_against_the_top_on_the_structures_mesh": -0.05, "parting_Mo1–N2_Å": 3.11, "bonded": "Mo to 3 Mo and 1 N; N to 2 Mo"}}, "at_the_top": {"bonds_to_the_slab_Å": {"Mo1–N(s)": [1.96], "Mo1–Mo(s)": [2.27, 2.55, 3.08], "N2–Mo(s)": [2.19, 2.37]}, "own_bonds_Å": {"Mo1–N2": 2.63, "N2–H3": 1.03, "N2–H4": 1.03}, "bader_charge_e": -0.15, "bader_charges_e": {"Mo1": 0.36, "N2": -1.19, "H3": 0.35, "H4": 0.33}, "work_function_eV": {"clean": 4.15, "with_it": 3.66}, "d_band_centre_of_the_bonded_atoms_when_clean_eV": -0.3, "largest_move_of_a_slab_atom_Å": 0.3, "wavenumbers_cm-1": "96i 142 157 217 277 401 569 632 732 1449 3300 3405", "structure_Å": "Mo1 0.00 0.00 1.47; N2 1.47 2.18 1.58; H3 2.19 2.25 2.31; H4 0.57 2.52 1.94; Mo(s) -1.22 0.80 -0.27; N(s) 0.55 -1.02 -0.12; Mo(s) -1.16 -2.30 -0.22; Mo(s) 1.80 0.85 -0.13; Mo(s) 1.86 3.58 -0.29"}}, "run_times": ["a search for a fragment's poses with the learned potential PET-MAD (112 atoms): 195 s on 16 vCPUs (AMD EPYC).", "a search for a step's saddles with the learned potential PET-MAD (112 atoms): 692 s on 16 vCPUs (Intel Xeon).", "rev-vdW-DF2 search for a saddle and its ends in our DFT code, with the learned potential PET-MAD choosing the steps, 2 runs (112 atoms): 496 to 873 s each on 16 vCPUs (AMD EPYC).", "rev-vdW-DF2 relaxation of a slab in our DFT code (108 atoms): 56 s on 16 vCPUs (AMD EPYC).", "rev-vdW-DF2 single point on a slab in our DFT code, with a search for lower electronic states, 3 runs (108 to 112 atoms): 35 to 1,559 s each on 16 vCPUs (AMD EPYC, Intel Xeon).", "r²SCAN+rVV10 single point on a slab in our DFT code, with a search for lower electronic states, 2 runs (108 to 112 atoms): 228 to 332 s each on 16 vCPUs (AMD EPYC, Intel Xeon).", "optB88-vdW single point on a slab in our DFT code, with a search for lower electronic states, 2 runs (108 to 112 atoms): 85 to 247 s each on 16 vCPUs (Intel Xeon).", "RPBE single point on a slab in our DFT code, with a search for lower electronic states, 2 runs (108 to 112 atoms): 131 to 180 s each on 16 vCPUs (Intel Xeon).", "searches for saddles and their ends with a learned potential, and not DFT (112 atoms): 13 s on one shared H100.", "rev-vdW-DF2 force constants of an adsorbate by finite differences in our DFT code (112 atoms): 511 s on 16 vCPUs (AMD EPYC)."]}